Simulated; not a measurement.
{"formula": "ZnGeP2", "space_group": "I-42d", "property": "the elastic constants, and the bulk, shear and Young's moduli", "method": {"name": "small strains, starting from the crystal as relaxed in OFR2", "program": "VASP 6.6.1", "run_in": "OFR2", "as_run": ["VASP strained the relaxed crystal, in OFR2."], "in_general": "The cell is strained slightly along each independent direction, its atoms are relaxed, and the elastic constants are read from the stresses, in the ground state's own method and magnetic order. The moduli are Hill's means for a dense polycrystal at 0 K. They say how a perfect crystal gives at first, and nothing of when it yields or breaks. Our DFT code, VASP or ABINIT gives the forces and stresses, and our own scripts fit the constants to them. Outside our DFT code they also relax the atoms, and they correct VASP's stress for its cutoff."}, "notes": ["VASP strained the relaxed crystal, in OFR2."], "structure": {"cell": {"a": 5.426, "c": 10.695}, "sites": [["Zn", "4a", 0, 0, 0], ["Ge", "4b", 0, 0, 0.5], ["P", "8d", 0.2528, 0.25, 0.125]], "relaxed_in": "OFR2", "starting_structure": "a measured one from the Crystallography Open Database"}, "values": {"bulk_modulus_in_GPa": 82, "shear_modulus_in_GPa": 53, "Young's_modulus_in_GPa": 130}, "notes_on_the_results": {"notes": ["Elastic constants in GPa (atoms relaxed under strains of about 1%, x along a and y in the plane of a and b): C₁₁ = 130, C₁₂ = 55.8, C₁₃ = 58.4, C₃₃ = 130, C₄₄ = 67.8, C₆₆ = 67.2.", "A polycrystal, by Hill's mean: bulk modulus 81.7 GPa, shear modulus 52.6 GPa, Young's modulus 130 GPa, Poisson's ratio 0.23."]}, "run_times": {"this_calculation": ["The learned potential PET-OMat, finite-difference Hessian to precondition DFT's relaxation, 4 runs (8 atoms): 8 to 12 s each on 4 vCPUs (Intel Xeon), summing to 37 s.", "VASP, OFR2 relaxation in a fixed cell for the elastic constants, 4 runs (8 atoms, 147 k-points): from 1.7 min to 3.7 min (both of those: 3 steps) on 16 vCPUs (AMD EPYC), summing to 10 min.", "Together these used 2.8 vCPU-hours."]}}